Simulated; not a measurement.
{"formula": "BaB4O7", "space_group": "Pmn2_1", "property": "Raman spectrum", "method": {"name": "harmonic modes at Γ, from force constants, Born charges and Raman tensors by perturbation theory in r²SCAN, with Placzek's formula for a powder's areas at 532 nm and 300 K, off resonance", "program": "The DFT code, with our own scripts for the modes, their symmetries and their areas", "known_error": "In our tests on 40 insulators, half of 110 measured Raman lines were met within 1.4%, and nine in ten within 7%; the line of largest area was the one that is measured strongest in 8 of 10 crystals (whose spectra we took from memory), and no efficiency was set against a measured one."}, "notes": ["Strongest means of largest area. Widths aren't calculated, and a narrow line may stand taller.", "Only a few kinds of bond are examined in naming a mode's motion, so it may also stretch others.", "Polar modes are given at their transverse frequencies, with only the Raman area that is scattered within about 15 cm⁻¹ of those. Their longitudinal and oblique waves scatter at other frequencies, and are left out of the lines, the total and the shares.", "Stability away from Γ wasn't calculated.", "The remaining notes are on the crystal's structure and ground state.", "The gap in r²SCAN is typically 20 to 30% too narrow, by our tests."], "caution": "Some of these results are doubtful; see the notes after them.", "values": {"lines_allowed_by_symmetry": 69, "strongest_line_cm-1": 259, "strongest_line_percent_of_area": 14, "strongest_line_efficiency_1e-9_per_cm_per_sr": 5.7, "total_efficiency_1e-9_per_cm_per_sr": 40, "lines": [{"frequency_cm-1": 93, "symmetry": "A1", "area_percent_of_strongest": 5, "kinetic_energy_and_motion": "Ba 93%"}, {"frequency_cm-1": 99, "symmetry": "B2", "area_percent_of_strongest": 4, "kinetic_energy_and_motion": "Ba 97%"}, {"frequency_cm-1": 138, "symmetry": "A2", "area_percent_of_strongest": 3, "kinetic_energy_and_motion": "Ba 98%"}, {"frequency_cm-1": 142, "symmetry": "A1", "area_percent_of_strongest": 14, "kinetic_energy_and_motion": "Ba 52%, O 37%"}, {"frequency_cm-1": 145, "symmetry": "B2", "area_percent_of_strongest": 4, "kinetic_energy_and_motion": "Ba 51%, O 38%"}, {"frequency_cm-1": 154, "symmetry": "B1", "area_percent_of_strongest": 2, "kinetic_energy_and_motion": "Ba 45%, O 42%"}, {"frequency_cm-1": 176, "symmetry": "B1", "area_percent_of_strongest": 3, "kinetic_energy_and_motion": "O 69%, B 24%"}, {"frequency_cm-1": 178, "symmetry": "A2", "area_percent_of_strongest": "<1", "kinetic_energy_and_motion": "O 73%, B 27%"}, {"frequency_cm-1": 253, "symmetry": "B2", "area_percent_of_strongest": "<1", "kinetic_energy_and_motion": "O 85%"}, {"frequency_cm-1": 259, "symmetry": "A2", "area_percent_of_strongest": 100, "kinetic_energy_and_motion": "O 90%"}, {"frequency_cm-1": 269, "symmetry": "A1", "area_percent_of_strongest": 36, "kinetic_energy_and_motion": "O 85%"}, {"frequency_cm-1": 276, "symmetry": "B1", "area_percent_of_strongest": 92, "kinetic_energy_and_motion": "O 96%"}, {"frequency_cm-1": 282, "symmetry": "B2", "area_percent_of_strongest": "<1", "kinetic_energy_and_motion": "O 84%"}, {"frequency_cm-1": 295, "symmetry": "A1", "area_percent_of_strongest": 2, "kinetic_energy_and_motion": "O 82%, B 17%"}, {"frequency_cm-1": 297, "symmetry": "B2", "area_percent_of_strongest": 2, "kinetic_energy_and_motion": "O 83%, B 16%"}, {"frequency_cm-1": 332, "symmetry": "A2", "area_percent_of_strongest": 5, "kinetic_energy_and_motion": "O 91%"}, {"frequency_cm-1": 353, "symmetry": "A1", "area_percent_of_strongest": 72, "kinetic_energy_and_motion": "O 93%"}, {"frequency_cm-1": 415, "symmetry": "B2", "area_percent_of_strongest": 2, "kinetic_energy_and_motion": "O 91%"}, {"frequency_cm-1": 418, "symmetry": "A1", "area_percent_of_strongest": 31, "kinetic_energy_and_motion": "O 96%"}, {"frequency_cm-1": 418, "symmetry": "A2", "area_percent_of_strongest": 26, "kinetic_energy_and_motion": "O 92%"}, {"frequency_cm-1": 422, "symmetry": "B1", "area_percent_of_strongest": 15, "kinetic_energy_and_motion": "O 82%, B 18%"}, {"frequency_cm-1": 473, "symmetry": "A1", "area_percent_of_strongest": 34, "kinetic_energy_and_motion": "O 88%"}, {"frequency_cm-1": 491, "symmetry": "A2", "area_percent_of_strongest": 1, "kinetic_energy_and_motion": "O 60%, B 40%"}, {"frequency_cm-1": 505, "symmetry": "B2", "area_percent_of_strongest": "<1", "kinetic_energy_and_motion": "O 97%"}, {"frequency_cm-1": 507, "symmetry": "B1", "area_percent_of_strongest": 10, "kinetic_energy_and_motion": "O 95%"}, {"frequency_cm-1": 513, "symmetry": "A2", "area_percent_of_strongest": 14, "kinetic_energy_and_motion": "O 65%, B 35%"}, {"frequency_cm-1": 529, "symmetry": "B2", "area_percent_of_strongest": 11, "kinetic_energy_and_motion": "O 92%"}, {"frequency_cm-1": 554, "symmetry": "A1", "area_percent_of_strongest": 21, "kinetic_energy_and_motion": "O 67%, B 33%"}, {"frequency_cm-1": 588, "symmetry": "A2", "area_percent_of_strongest": "<1", "kinetic_energy_and_motion": "B 68%, O 32%; stretches B–O"}, {"frequency_cm-1": 593, "symmetry": "A1", "area_percent_of_strongest": 15, "kinetic_energy_and_motion": "B 58%, O 42%; stretches B–O"}, {"frequency_cm-1": 594, "symmetry": "B1", "area_percent_of_strongest": 6, "kinetic_energy_and_motion": "O 84%, B 16%"}, {"frequency_cm-1": 605, "symmetry": "A2", "area_percent_of_strongest": 2, "kinetic_energy_and_motion": "O 59%, B 41%"}, {"frequency_cm-1": 608, "symmetry": "B1", "area_percent_of_strongest": 12, "kinetic_energy_and_motion": "B 64%, O 36%; stretches B–O"}, {"frequency_cm-1": 610, "symmetry": "B2", "area_percent_of_strongest": 13, "kinetic_energy_and_motion": "O 88%"}, {"frequency_cm-1": 614, "symmetry": "A1", "area_percent_of_strongest": 48, "kinetic_energy_and_motion": "O 86%"}, {"frequency_cm-1": 641, "symmetry": "B1", "area_percent_of_strongest": "<1", "kinetic_energy_and_motion": "O 60%, B 40%"}, {"frequency_cm-1": 671, "symmetry": "A1", "area_percent_of_strongest": 11, "kinetic_energy_and_motion": "O 64%, B 36%"}, {"frequency_cm-1": 672, "symmetry": "B2", "area_percent_of_strongest": 8, "kinetic_energy_and_motion": "B 57%, O 43%; stretches B–O"}, {"frequency_cm-1": 673, "symmetry": "A2", "area_percent_of_strongest": 1, "kinetic_energy_and_motion": "O 69%, B 31%; stretches B–O"}, {"frequency_cm-1": 687, "symmetry": "A1", "area_percent_of_strongest": "<1", "kinetic_energy_and_motion": "O 56%, B 44%; stretches B–O"}, {"frequency_cm-1": 722, "symmetry": "A2", "area_percent_of_strongest": "<1", "kinetic_energy_and_motion": "O 80%, B 20%"}, {"frequency_cm-1": 737, "symmetry": "B1", "area_percent_of_strongest": "<1", "kinetic_energy_and_motion": "O 58%, B 42%; stretches B–O"}, {"frequency_cm-1": 748, "symmetry": "B2", "area_percent_of_strongest": "<1", "kinetic_energy_and_motion": "O 51%, B 49%; stretches B–O"}, {"frequency_cm-1": 774, "symmetry": "B1", "area_percent_of_strongest": "<1", "kinetic_energy_and_motion": "O 80%, B 20%"}, {"frequency_cm-1": 779, "symmetry": "A2", "area_percent_of_strongest": 1, "kinetic_energy_and_motion": "O 84%, B 16%"}, {"frequency_cm-1": 790, "symmetry": "A1", "area_percent_of_strongest": 5, "kinetic_energy_and_motion": "O 86%"}, {"frequency_cm-1": 790, "symmetry": "B2", "area_percent_of_strongest": 3, "kinetic_energy_and_motion": "O 92%"}, {"frequency_cm-1": 863, "symmetry": "A1", "area_percent_of_strongest": 5, "kinetic_energy_and_motion": "B 52%, O 48%; stretches B–O"}, {"frequency_cm-1": 866, "symmetry": "B1", "area_percent_of_strongest": "<1", "kinetic_energy_and_motion": "O 64%, B 36%; stretches B–O"}, {"frequency_cm-1": 870, "symmetry": "B2", "area_percent_of_strongest": "<1", "kinetic_energy_and_motion": "O 72%, B 28%; stretches B–O"}, {"frequency_cm-1": 915, "symmetry": "B1", "area_percent_of_strongest": 8, "kinetic_energy_and_motion": "B 82%, O 18%; stretches B–O"}, {"frequency_cm-1": 920, "symmetry": "B2", "area_percent_of_strongest": "<1", "kinetic_energy_and_motion": "B 88%; stretches B–O"}, {"frequency_cm-1": 923, "symmetry": "A2", "area_percent_of_strongest": 1, "kinetic_energy_and_motion": "B 66%, O 34%; stretches B–O"}, {"frequency_cm-1": 948, "symmetry": "B1", "area_percent_of_strongest": "<1", "kinetic_energy_and_motion": "O 58%, B 42%; stretches B–O"}, {"frequency_cm-1": 950, "symmetry": "B2", "area_percent_of_strongest": 3, "kinetic_energy_and_motion": "B 65%, O 35%; stretches B–O"}, {"frequency_cm-1": 976, "symmetry": "B1", "area_percent_of_strongest": "<1", "kinetic_energy_and_motion": "B 60%, O 40%; stretches B–O"}, {"frequency_cm-1": 986, "symmetry": "A1", "area_percent_of_strongest": 1, "kinetic_energy_and_motion": "B 63%, O 37%; stretches B–O"}, {"frequency_cm-1": 992, "symmetry": "A2", "area_percent_of_strongest": "<1", "kinetic_energy_and_motion": "B 65%, O 35%; stretches B–O"}, {"frequency_cm-1": 1010, "symmetry": "A1", "area_percent_of_strongest": 6, "kinetic_energy_and_motion": "B 91%; stretches B–O"}, {"frequency_cm-1": 1028, "symmetry": "B2", "area_percent_of_strongest": "<1", "kinetic_energy_and_motion": "B 76%, O 24%; stretches B–O"}, {"frequency_cm-1": 1059, "symmetry": "A2", "area_percent_of_strongest": "<1", "kinetic_energy_and_motion": "O 62%, B 38%; stretches B–O"}, {"frequency_cm-1": 1064, "symmetry": "B1", "area_percent_of_strongest": "<1", "kinetic_energy_and_motion": "B 55%, O 45%; stretches B–O"}, {"frequency_cm-1": 1065, "symmetry": "B2", "area_percent_of_strongest": 1, "kinetic_energy_and_motion": "B 60%, O 40%; stretches B–O"}, {"frequency_cm-1": 1101, "symmetry": "A2", "area_percent_of_strongest": "<1", "kinetic_energy_and_motion": "B 76%, O 23%; stretches B–O"}, {"frequency_cm-1": 1113, "symmetry": "A1", "area_percent_of_strongest": 12, "kinetic_energy_and_motion": "B 74%, O 26%; stretches B–O"}, {"frequency_cm-1": 1136, "symmetry": "A2", "area_percent_of_strongest": 4, "kinetic_energy_and_motion": "B 51%, O 49%; stretches B–O"}, {"frequency_cm-1": 1149, "symmetry": "A1", "area_percent_of_strongest": 2, "kinetic_energy_and_motion": "O 52%, B 48%; stretches B–O"}, {"frequency_cm-1": 1219, "symmetry": "B1", "area_percent_of_strongest": "<1", "kinetic_energy_and_motion": "B 64%, O 36%; stretches B–O"}, {"frequency_cm-1": 1344, "symmetry": "B2", "area_percent_of_strongest": "<1", "kinetic_energy_and_motion": "B 66%, O 34%; stretches B–O"}], "optical_modes_by_where_symmetry_allows_them": {"Raman": "17A2", "Raman and infrared": "18A1 + 16B1 + 18B2"}, "mean_electronic_permittivity": 3.16}, "structure": {"cell": {"a": 10.951, "b": 4.52, "c": 4.301}, "sites": [["Ba", "2a", 0, 0.2199, 0], ["B", "4b", 0.1232, 0.6752, 0.4689], ["B", "4b", 0.2481, 0.8219, -0.0026], ["O", "2a", 0, 0.7529, 0.5701], ["O", "4b", 0.1377, 0.7347, 0.1404], ["O", "4b", 0.1482, 0.3656, 0.5344], ["O", "4b", 0.2174, 0.8766, 0.6441]], "relaxed_in": "r²SCAN", "starting_structure": "a calculated one from the Alexandria database"}, "ground_state": {"method": "r²SCAN", "program": "dft", "energy_above_hull_meV_per_atom": 0, "magnetic_order": "none"}, "notes_on_the_results": {"notes": ["The line at 276 cm⁻¹ is 92% as strong as the strongest, so a small error could make them change places.", "In the vibration at 259 cm⁻¹, with the largest move of an atom taken as 0.1 Å, the first-order changes of length include −0.02 to +0.02 Å for B–O (1.41 to 1.58 Å long, and changing most at 1.57) and −0.09 to +0.09 Å for Ba–O (2.66 to 3.19 Å long, and changing most at 2.73).", "For the three strongest lines, the sites with at least 15% of the kinetic energy are: O3 (36%), O2 (32%) and O4 (20%) in the A2 line at 259 cm⁻¹; O3 (52%) and O2 (34%) in the B1 line at 276 cm⁻¹; O3 (44%), O2 (26%) and O4 (23%) in the A1 line at 353 cm⁻¹. An element's sites are numbered in the structure's order."]}, "run_times": {"this_property": ["r²SCAN DFPT Γ-point phonons, permittivity and Born charges with their ground state (24 atoms, 48 k-points, further k-points of its own for the field's response): 33 s on 16 vCPUs (AMD EPYC).", "r²SCAN DFPT Raman tensors and χ⁽²⁾ with their ground state (24 atoms, 32 k-points, further k-points of its own for the field's response): 31 s on 16 vCPUs (AMD EPYC).", "Together these used 17 vCPU-minutes."]}}